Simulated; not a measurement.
{"material": "amorphous Hf₆₇Y₁₉Zr₁₄ oxynitride with 47% N", "nominal_atomic_percent": {"Hf": 26.35, "N": 28.51, "O": 32.15, "Y": 7.47, "Zr": 5.51}, "how_its_cells_were_made": "The learned potential PET-MAD-S 1.6 cooled 6 melts of about 101 atoms (starting temperature 4400 to 4500 K) at 97 to 300 K/ps, with its pressure corrected to DFT's, to 45% of their starting temperature, and then to 300 K in a few ps. VASP, in r²SCAN+rVV10 without spin, then relaxed each glass's atoms and volume at 0 K. Springs kept the hot anions from pairing. So fast a quench leaves more disorder than a real glass has, and the composition may really crystallise or unmix.", "cell": "Number 2 of 6. One cell's values scatter about the glass's.", "atoms_in_the_cell": {"Hf": 27, "N": 29, "O": 33, "Y": 7, "Zr": 6}, "structure": {"method": "A learned potential's quench, last relaxed in r²SCAN+rVV10 by our DFT code.", "cubic_cell_side_angstrom": 10.923, "positions_angstrom": {"Hf": [[0.49, 6.87, 1.03], [10.88, 5.64, 9.11], [7.21, 0.29, 6.11], [1.73, 2.29, 8.98], [3.51, 1.24, 0.78], [2.49, 9.36, 1.55], [3.23, 4.84, 9.91], [0.96, 10.62, 7.27], [5.3, 9.65, 0.5], [5.39, 6.37, 1.84], [8.49, 4.96, 1.88], [5.77, 9.67, 3.56], [9.37, 2.82, 10.6], [3.61, 9.36, 5.87], [0.45, 10.27, 3.84], [5.51, 7.62, 8.97], [8.7, 5.45, 5.82], [7.09, 5.0, 8.82], [2.05, 8.25, 9.38], [2.89, 6.92, 3.73], [4.28, 10.6, 8.7], [10.63, 10.15, 10.2], [6.06, 7.12, 5.9], [0.39, 1.99, 2.04], [9.81, 2.75, 7.37], [0.37, 7.53, 6.42], [0.01, 4.89, 3.78]], "N": [[5.72, 7.55, 0.2], [4.31, 10.46, 2.22], [8.01, 7.52, 5.96], [3.42, 9.53, 10.46], [10.81, 9.0, 8.32], [7.53, 7.08, 9.08], [10.22, 1.13, 3.48], [9.87, 6.39, 7.45], [2.09, 10.86, 5.15], [1.86, 0.41, 2.19], [10.73, 3.59, 9.11], [5.22, 0.8, 10.6], [10.49, 3.83, 5.64], [7.54, 10.1, 4.42], [4.21, 2.44, 2.3], [1.57, 5.91, 10.51], [0.92, 8.75, 0.24], [10.18, 3.66, 1.52], [2.55, 2.95, 10.88], [3.33, 1.33, 8.15], [4.79, 8.03, 4.4], [2.69, 4.06, 7.82], [5.1, 8.74, 7.2], [8.8, 4.46, 3.87], [0.81, 0.51, 9.19], [5.55, 5.91, 7.57], [2.59, 9.5, 7.74], [7.95, 4.33, 10.67], [4.13, 5.29, 3.36]], "O": [[7.42, 6.89, 2.28], [6.65, 5.35, 5.13], [4.86, 10.87, 4.97], [9.89, 9.46, 2.59], [1.43, 6.74, 7.96], [3.6, 7.63, 1.92], [5.97, 0.79, 7.82], [7.45, 2.05, 2.92], [0.78, 1.89, 6.98], [9.9, 6.62, 10.62], [8.73, 1.75, 8.83], [1.55, 5.77, 2.54], [6.47, 4.54, 2.06], [10.28, 0.98, 0.57], [8.05, 10.17, 7.66], [8.63, 9.88, 10.43], [10.37, 6.61, 4.83], [1.86, 5.31, 5.23], [1.5, 3.21, 3.44], [10.74, 9.36, 5.58], [1.47, 8.52, 3.11], [8.99, 1.31, 6.13], [2.38, 7.72, 5.6], [4.33, 5.01, 0.65], [6.64, 2.23, 5.53], [3.68, 2.67, 5.24], [6.93, 9.56, 1.75], [6.12, 9.58, 9.52], [8.16, 4.13, 7.35], [9.93, 6.39, 2.36], [3.62, 6.79, 9.15], [5.47, 3.77, 9.3], [7.74, 1.54, 0.22]], "Y": [[8.82, 8.06, 3.8], [5.79, 3.6, 3.97], [3.28, 6.05, 6.98], [8.48, 0.24, 2.0], [6.09, 3.02, 0.45], [4.85, 2.68, 7.33], [7.97, 7.86, 0.28]], "Zr": [[7.32, 0.38, 9.44], [1.79, 3.37, 5.89], [3.38, 0.98, 3.87], [3.0, 4.15, 2.13], [8.8, 2.39, 4.35], [8.7, 8.21, 7.84]]}}, "density": {"method": "The volume that VASP's r²SCAN+rVV10 gave after the learned potential's quench.", "known_error": "It was 4% from the measured density (root mean square) in 45 oxide glasses and dense films.", "g_per_cm3": 8.82}, "thermal_conductivity": {"method": "Calculated by the harmonic theory of Allen and Feldman, in r²SCAN+rVV10 without spin, by our plane-wave PAW DFT code. That relaxed the cell's atoms again at its volume, to 0.003 eV/Å, and found its force constants by perturbation theory, at 500 eV and Γ. They were interpolated to 4×4×4 wavevectors, with the long-ranged forces of the Born charges. A mode's diffusivity sums its couplings to the others by the heat flux, and we gave that sum's delta function a Gaussian's standard deviation of 1.1 meV, which is four spacings of the lower half of the modes. The modes have Bose–Einstein statistics, and the structure is frozen at every temperature. Anharmonicity, the long free paths of sound waves, any electrons' heat and a film's interfaces are left out.", "known_error": "It usually reads low, and it failed its check on films. For about 55 bulk oxide glasses at room temperature, it gave a median 0.8 of the measured value, and 0.65 to 1.1 for eight in ten. About a quarter of those were measured as diffusivities, which we multiplied by our own heat capacities. For 19 oxide and nitride films the median was 0.8 too, but that range was 0.5 to 1.6, and it predicted the changes between one laboratory's films no better than assuming none. In–Zn and In–Ga–Zn oxides read 0.45 to 0.75, and no oxide of Hf or Zr could be checked. Other temperatures are nearly unchecked, and the cold values can be much lower still, as Si₃N₄'s was at 100 K.", "at_300_k_w_per_m_k": 0.867, "along_x_y_and_z_at_300_k_w_per_m_k": [0.85, 0.859, 0.891], "by_temperature_w_per_m_k": {"100 K": 0.443, "150 K": 0.603, "200 K": 0.722, "250 K": 0.807, "300 K": 0.867, "400 K": 0.94, "500 K": 0.981, "600 K": 1.0}}, "dielectric_response": {"method": "Perturbation theory in r²SCAN+rVV10 by our DFT code, on a shifted 2×2×2 mesh, with the ions' part from the harmonic modes at Γ. One soft mode can dominate that part in a cell.", "known_error": "These weren't themselves checked against measurements. In 356 oxide cells both constants were a median 2% above those of a method in VASP, whose static constant erred by about 25% against measured oxides. That one was 1.6 to 1.8 times too high for five of nine films with much La or Zr, and only 0.4 to 0.6 of the four highest measured constants, those of Nb₂O₅, SrTa₂O₆, LaLuO₃ and a bismuth borate.", "electronic_dielectric_constant": 6.23, "static_dielectric_constant": 30.6, "mean_born_charges_e": {"Hf": 4.83, "N": -3.38, "O": -2.76, "Y": 4.0, "Zr": 5.06}}, "notes_on_the_results": {"remarks": ["1 of the 6 melts showed Bragg peaks at first, and ended amorphous only when cooled again, faster."]}, "run_times": ["r²SCAN+rVV10 relaxation, perturbation theory with a field and Allen–Feldman sums in our DFT code (102 atoms): 1,111 s on 16 vCPUs (AMD EPYC)."]}